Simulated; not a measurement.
{"formula": "Fe6Pd12N", "space_group": "R-3m", "property": "relaxed structure and formation energy", "method": {"name": "r²SCAN", "program": "dft", "known_error": "On magnetic metals in our tests, it missed measured formation enthalpies by 0.08 eV per atom and volumes by 2% on average. Its competing phases and elements may have used any of our builds. Put on one zero, their energies agreed within 0.13 meV per atom in nine of ten, but about one magnetic run in fifty ended in another state."}, "notes": ["A learned potential took the relaxation's first steps, and DFT finished it. No distortion of lower symmetry was looked for, except any that an order of spins or orbitals brings, so the crystal may be unstable against one.", "The hull is built from a list of measured and predicted phases of these elements, in the same method. Most of those were relaxed by a learned potential and then loosely by DFT, which in a few left the potential's cell as it was.", "In our tests the cohesive energies of 22 transition metals missed by 0.4 eV per atom on average, and a compound carries its elements' errors in proportion.", "The states at the Fermi level are averaged over about 0.1 eV.", "A label such as Pd1 counts that element's sites, in the structure's order.", "Our list of phases has no other structure of this formula, so none was compared.", "r²SCAN can give a metal moments that are too large, or that the real one lacks, and can choose the wrong order."], "structure": {"cell": {"a": 8.175, "c": 13.553}, "sites": [["Fe", "18h", 0.1141, 0.8859, 0.0914], ["Pd", "18h", 0.1119, 0.8881, 0.4178], ["Pd", "18h", 0.1148, 0.8852, 0.7492], ["N", "3a", 0, 0, 0]], "relaxed_in": "r²SCAN", "before_relaxation": {"source": "a calculated one from the Alexandria database", "space_group": "R-3m", "cell": {"a": 8.248, "c": 13.569}, "sites": [["Fe", "18h", 0.1115, 0.8885, 0.0884], ["Pd", "18h", 0.1122, 0.8878, 0.4183], ["Pd", "18h", 0.1141, 0.8859, 0.7502], ["N", "3a", 0, 0, 0]]}}, "values": {"formation_energy_eV_per_atom": -0.111, "energy_above_hull_meV_per_atom": 47, "cohesive_energy_eV_per_atom": 4.43, "band_gap_eV": 0.0, "states_at_fermi_level_per_eV_per_atom": 0.55, "unenhanced_sommerfeld_coefficient_mJ_per_K2_per_mol_of_atoms": 1.29, "density_g_per_cm3": 10.33, "volume_Å3_per_atom": 13.76, "magnetic_order": "ferromagnetic", "kind_of_order_is_decided_in_this_method": true, "net_moment_μB_per_formula_unit": 23.99, "dimensions_of_bonding": 3, "is_polar": false, "nearest_neighbours_Å": {"Fe–N": 2.04, "Fe–Pd": 2.62}, "neighbours": {"Fe": "1 N at 2.04 Å, 8 Pd at 2.62 to 2.78 Å and 2 Fe at 2.80 Å", "Pd1": "3 Fe (1 at 2.62 and 2 at 2.69 Å) and 9 Pd at 2.72 to 2.78 Å [anticuboctahedron]", "Pd2": "5 Fe (2 at 2.68, 2 at 2.70 and 1 at 2.78 Å) and 7 Pd at 2.71 to 2.82 Å [anticuboctahedron]", "N": "6 Fe at 2.04 Å [NFe₆ octahedron, angles 87 to 93°]"}, "lowest_mixture_of_other_formulas": [{"formula": "FePd2", "space_group": "I4/mmm", "share_of_atoms": 0.579, "formation_energy_eV_per_atom": -0.161, "structure_is_from": "Alexandria"}, {"formula": "Fe2Pd7", "space_group": "Fmmm", "share_of_atoms": 0.316, "formation_energy_eV_per_atom": -0.157, "structure_is_by_analogy": true}, {"formula": "FeN", "space_group": "F-43m", "share_of_atoms": 0.105, "formation_energy_eV_per_atom": -0.15, "structure_is_from": "the Materials Project"}], "energy_above_that_mixture_meV_per_atom": 47}, "notes_on_the_results": {"notes": ["The formation energy is relative to ferromagnetic bcc Fe, fcc Pd (ferromagnetic in r²SCAN, unlike the real metal; the moments lower that metal by about 10 meV per Pd atom) and N₂ molecules."]}, "run_times": {"relaxation_and_ground_state": ["The learned potential PET-OMat, first guess at the structure, which DFT may not use (19 atoms): 10 s on 4 vCPUs (AMD EPYC).", "r²SCAN single point, 2 runs (19 atoms): 39 s (175 k-points, light settings) and 46 s (50 k-points, spin-polarised) on 4 vCPUs (Intel Xeon).", "r²SCAN single point, 15 runs (spin-polarised): from 8 s (19 atoms, 175 k-points, light settings) to 1.9 min (38 atoms, 196 k-points) on 16 vCPUs, summing to 9.6 min.", "r²SCAN relaxation, 2 runs (spin-polarised): 26 s (38 atoms, 108 k-points, 5 steps) and 36 s (19 atoms, 175 k-points, 6 steps) on 16 vCPUs.", "r²SCAN single point with band energies (19 atoms, 400 k-points, bands at 110 k-points, spin-polarised): 55 s on 16 vCPUs (Intel Xeon).", "Together these used 3.2 vCPU-hours."]}}